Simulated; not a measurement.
{"formula": "Fe4Co5", "space_group": "I4/mmm", "property": "magnetocrystalline anisotropy and orbital moments", "method": {"name": "r²SCAN with spin–orbit coupling, in the projected form, by second variation, summed by tetrahedra, without the spins' canting", "program": "dft", "known_error": "On 20 ferromagnetic metals in our tests, given their measured structures and orders, it had the measured easy direction for 16 and the anisotropy constant within a factor of two for 10, but another order can reverse its sign. r²SCAN has no unique form for spins that can tilt. On 60 random magnets with small cells, in the DFT code but with smearing, older PAW data and coarser k-meshes, the spin–orbit part in its multicollinear form, which we trust less, differed from the projected form's by a median of 21%, and had the other sign for 6."}, "notes": ["Spin–orbit coupling is added to the collinear state by second variation. In r²SCAN the spin moments within atomic spheres are Fe 2.97, Co1 1.96, Co2 2.02 μB. The magnetic atoms are taken to be those of Fe, Co1 and Co2.", "The anisotropy field is 2K/M, the magnetic hardness is √(K/μ₀M²), and the bound on the energy product is for a coercivity as large as that field.", "The anisotropy is for 0 K, and includes the dipolar energy. We haven't tested the orbital moments against measurements.", "An element's sites are numbered as they come in the structure.", "The remaining notes are on the crystal's structure and ground state.", "r²SCAN puts the magnetic metals Cr, Fe and Co too low in energy beside many of their compounds, so one that has been made can seem unstable, most of all where that element is among its competing phases.", "r²SCAN can give a metal moments that are too large, or that the real one lacks, and can choose the wrong order."], "values": {"anisotropy_constant_MJ_per_m3": 0.49, "anisotropy_energy_meV_per_magnetic_atom": 0.035, "easy_axis": "c", "direction_is_clear_of_the_k_point_error": true, "anisotropy_field_T": 0.52, "magnetic_hardness_parameter": 0.33, "bound_on_the_energy_product_kJ_per_m3": 762, "spin_magnetisation_T": 2.37, "orbital_moments_μB": {"spins along c": {"Fe": 0.055, "Co1": 0.067, "Co2": 0.075}, "spins along a": {"Fe": 0.054, "Co1": 0.066, "Co2": 0.072}}}, "structure": {"cell": {"a": 8.501, "c": 2.83}, "sites": [["Fe", "8h", 0.335, 0.335, 0], ["Co", "2a", 0, 0, 0], ["Co", "8i", 0.3333, 0, 0]], "relaxed_in": "r²SCAN", "starting_structure": "a calculated one from the Alexandria database"}, "ground_state": {"method": "r²SCAN", "program": "dft", "energy_above_hull_meV_per_atom": 51, "magnetic_order": "ferromagnetic"}, "notes_on_the_results": {"notes": ["The easy axis is c. Spins at right angles to it, along a, cost 0.0345 meV per magnetic atom more, so K = 0.49 MJ/m³, to within about 0.03 from the k-points and how they are summed.", "In meV per magnetic atom, the energy along a less that along c is made of +0.0334 from spin–orbit coupling in second variation with smearing, +0.0001 from removing the smearing and +0.0010 from the dipolar fields between the atoms (without a sample's shape). Half the change in each element's spin–orbit energy is Fe +0.0098, Co +0.0234. That splits what two elements cause together equally between them, and would add up to the first part if second order were exact.", "Orbital moments are means over a site's atoms, projected on orthogonalised (Löwdin) atomic orbitals, in second variation, and positive where parallel to the atom's spin.", "The dipolar part is summed over the spin density of the run without spin–orbit coupling. It leaves out each atom's field on itself, taking an atom to be all the points that lie nearest to it.", "In its projected form, r²SCAN sees the spin density only along the direction that is being tested, so a tilt of the spins away from that direction has no exchange field. Symmetry lets the spins cant when they lie along some of these directions. The projected form leaves out the energy of that canting, which can exceed the whole anisotropy, and reverse its sign.", "The finest k-mesh has 3,000 points. The directions' energies are summed on it by tetrahedra, which have no smearing but converge more slowly with the k-mesh. The density, the spin and orbital moments and the elements' shares have a Gaussian smearing of 0.1 eV. The PAW data and the cutoff, of 561 eV, are the defaults of the DFT code."]}, "run_times": {"this_property": ["r²SCAN single point (9 atoms, 375 k-points, spin-polarised): 20 s on 4 vCPUs (Intel Xeon).", "NumPy and SciPy, dipolar sum over the spin density: 6 s on 4 vCPUs (Intel Xeon).", "r²SCAN single point with force-theorem magnetic anisotropy, continued from the converged state (9 atoms, 375 k-points, 3,000-point k-mesh for the non-self-consistent bands, spin-polarised): 3.7 min on 4 vCPUs (Intel Xeon).", "Together these used 17 vCPU-minutes."]}}